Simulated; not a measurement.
{"formula": "MgRhPdZn", "space_group": "F-43m", "property": "orbital make-up of the electronic states", "method": {"name": "r²SCAN, with Löwdin's projections of the states", "program": "our DFT code", "known_error": "In our tests on 61 crystals, our DFT code and VASP agreed within 0.05 eV on a centre and 1 point on a share nine times in ten, but another choice of orbitals often changes a share by 10 to 60% of itself, and typically moves a centre by 0.1 eV, or by 0.3 for an early metal's d and 0.7 for a metal's p."}, "notes": ["Our DFT code projects the states on free atoms' orbitals, made orthogonal by Löwdin's method, and our own script averages over energy, so counts and shares are approximate.", "A shell's centre is the mean energy of the middle 80% of its filled states, over all its element's atoms, and its marks are the means around their 10% and 90% points. Its count includes its share of the bonds, so a formally empty shell has one too.", "In our tests against measurement (in arXiv:1505.05245 and arXiv:2007.11150), r²SCAN put the d states of Zn and Cd 1.6 to 3.2 eV too high.", "Energies are from the Fermi level, and states are counted down to −12 eV, or −17 for Zn 3d. A shell may have gaps between its marks, so its centre is a mean and needn't be a level. Weight in a distant band can pull a mark far out, and the centre too.", "Densities of states are of both spins, and are converged to about 5%, except beside narrow peaks and in dips. Those at the Fermi level are averaged over about 0.1 eV, so beside a steep edge they take in its tail.", "The rest of the states lies in shells that aren't named, such as most elements' outer s, or in no orbital, as between the atoms. Most metals' empty p shells aren't projected on, so their neighbours' counts and shares take in part of that weight."], "values": {"filled_shells": {"Rh 4d": {"electrons_per_atom": 8.9, "centre_eV": -1.77, "lower_mark_eV": -3.9, "upper_mark_eV": -0.7}, "Pd 4d": {"electrons_per_atom": 9.6, "centre_eV": -3.01, "lower_mark_eV": -4.6, "upper_mark_eV": -1.4}, "Zn 3d": {"electrons_per_atom": 10.0, "centre_eV": -6.81, "lower_mark_eV": -6.9, "upper_mark_eV": -6.2}}, "states_at_the_fermi_level_per_eV_per_atom": 0.29, "mean_states_per_eV_per_atom_in_ranges_from_the_fermi_level": {"−1.5 to 0 eV": 1.01, "−0.3 to 0 eV": 0.43, "0 to 0.3 eV": 0.17, "0 to 1.5 eV": 0.24}, "shares_at_the_fermi_level_percent": {"Rh 4d": 45, "Pd 4d": 15, "Zn 3d": 1, "the rest": 39}, "states_at_the_fermi_level_per_eV_per_atom_of_its_element": {"Rh 4d": 0.52, "Pd 4d": 0.17, "Zn 3d": 0.009}}, "structure": {"cell": {"a": 6.101}, "sites": [["Mg", "4a", 0, 0, 0], ["Rh", "4c", 0.25, 0.25, 0.25], ["Pd", "4d", 0.75, 0.75, 0.75], ["Zn", "4b", 0.5, 0.5, 0.5]], "relaxed_in": "r²SCAN", "starting_structure": "a calculated one from the Open Quantum Materials Database"}, "ground_state": {"method": "r²SCAN", "program": "our DFT code", "energy_above_hull_meV_per_atom": 1, "magnetic_order": "none"}, "notes_on_the_results": {"notes": ["Within 1.5 eV of the Fermi level the density of states, per eV and atom and averaged over about 0.1 eV, is highest (2.50) at −1.15 eV. It stays above half of that from −1.33 to −0.93 eV. Within 1.5 eV of the Fermi level it is lowest (0.14) at +0.60 eV."]}, "run_times": {"this_property": ["Our DFT code, r²SCAN single point with density of states (4 atoms, 10×10×10 k-mesh, 19×19×19 k-mesh for the density of states): 18 s on 4 vCPUs (AMD EPYC)."]}}